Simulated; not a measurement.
{"formula": "Na3CoO3", "space_group": "P-1", "property": "band gap", "method": {"name": "HSE06, without phonons or spin–orbit coupling", "program": "dft", "known_error": "In our tests on 44 magnetic insulators of 3d metals, HSE06 missed the measured gap, mostly an edge of absorption, by 0.7 eV on average, and was usually too wide."}, "notes": ["Whether the gap is direct is judged in the zone of the magnetic cell, which is twice as large as the crystal's primitive cell and folds its bands.", "Excitations within a partly filled d shell can absorb light far below this gap.", "The remaining notes are on the crystal's structure and ground state.", "r²SCAN+U can choose the wrong magnetic order, or give one to a crystal that really has none."], "caution": "The crystal's structure or ground state is in some doubt; see the notes after the results.", "values": {"band_gap_eV": 3.49, "gap_type": "direct", "least_direct_gap_eV": 3.49, "sizes_of_the_largest_moments_within_atomic_spheres_μB": {"Co": 2.82, "O": 0.28}}, "structure": {"cell": {"a": 5.69, "b": 5.878, "c": 6.325, "alpha": 64.38, "beta": 89.37, "gamma": 85.55}, "sites": [["Na", "2i", 0.0632, 0.245, 0.2561], ["Na", "2i", 0.357, 0.7293, 0.0201], ["Na", "2i", 0.4385, 0.7315, 0.5549], ["Co", "2i", 0.1404, 0.3086, 0.6905], ["O", "2i", 0.1945, 0.5758, 0.374], ["O", "2i", 0.2421, 0.0292, 0.6554], ["O", "2i", 0.2534, 0.4069, 0.8999]], "relaxed_in": "r²SCAN+U (U = 2.3 eV on Co)", "starting_structure": "a measured one from the Crystallography Open Database"}, "ground_state": {"method": "r²SCAN+U", "program": "dft", "energy_above_hull_meV_per_atom": 0, "band_gap_eV": 2.21, "magnetic_order": "antiferromagnetic"}, "notes_on_the_results": {"notes": ["The remaining notes are on the crystal's structure and ground state.", "Learned potentials relaxed some other structures of this formula and put them higher, and DFT didn't calculate them, so one may still be lower."]}, "run_times": {"this_property": ["HSE06 single point with band energies (28 atoms, 24 k-points, bands at 5 k-points, spin-polarised): 1.7 min on 16 vCPUs (AMD EPYC)."]}}